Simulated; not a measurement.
{"formula": "BaPtP", "space_group": "P2_1/c", "property": "orbital make-up of the electronic states", "method": {"name": "r²SCAN+rVV10, with Löwdin's projections of the states", "program": "our DFT code", "known_error": "In our tests on 61 crystals, our DFT code and VASP agreed within 0.05 eV on a centre and 1 point on a share nine times in ten, but another choice of orbitals often changes a share by 10 to 60% of itself, and typically moves a centre by 0.1 eV, or by 0.3 for an early metal's d and 0.7 for a metal's p."}, "notes": ["Our DFT code projects the states on free atoms' orbitals, made orthogonal by Löwdin's method, and our own script averages over energy, so counts and shares are approximate.", "A shell's centre is the mean energy of the middle 80% of its filled states, over all its element's atoms, and its marks are the means around their 10% and 90% points. Its count includes its share of the bonds, so a formally empty shell has one too.", "Energies are from the Fermi level, and states are counted down to −12 eV, or −17 for Ba 5p and P 3p. A shell may have gaps between its marks, so its centre is a mean and needn't be a level. Weight in a distant band can pull a mark far out, and the centre too.", "Densities of states are of both spins, and are converged to about 5%, except beside narrow peaks and in dips. Those at the Fermi level are averaged over about 0.1 eV, so beside a steep edge they take in its tail.", "The rest of the states lies in shells that aren't named, such as most elements' outer s, or in no orbital, as between the atoms. Most metals' empty p shells aren't projected on, so their neighbours' counts and shares take in part of that weight.", "The empty d shell of Ba is projected on for the shares, and not for the counts.", "The d shell of Ba is wide enough to take in part of the neighbours' states, so its weight at the Fermi level can be too high.", "These states are calculated without spin–orbit coupling, which would split Ba 5p and Pt 5d."], "caution": "The crystal's structure or ground state is in some doubt; see the notes after the results.", "values": {"filled_shells": {"Ba 5p": {"electrons_per_atom": 6.0, "centre_eV": -13.96, "lower_mark_eV": -14.5, "upper_mark_eV": -13.1}, "Pt 5d": {"electrons_per_atom": 9.1, "centre_eV": -3.97, "lower_mark_eV": -6.3, "upper_mark_eV": -2.0}, "P 3p": {"electrons_per_atom": 4.2, "centre_eV": -3.7, "lower_mark_eV": -6.7, "upper_mark_eV": -0.9}}, "states_at_the_fermi_level_per_eV_per_atom": 0.037, "mean_states_per_eV_per_atom_in_ranges_from_the_fermi_level": {"−1.5 to 0 eV": 0.44, "−0.3 to 0 eV": 0.074, "0 to 0.3 eV": 0.034, "0 to 1.5 eV": 0.38}, "shares_at_the_fermi_level_percent": {"P 3p": 32, "Ba 5d": 30, "Pt 5d": 22, "the rest": 16}, "states_at_the_fermi_level_per_eV_per_atom_of_its_element": {"Ba 5d": 0.034, "Pt 5d": 0.025, "P 3p": 0.036}}, "structure": {"cell": {"a": 6.251, "b": 7.673, "c": 7.802, "beta": 127.38}, "sites": [["Ba", "4e", 0.1364, 0.0267, 0.3229], ["Pt", "4e", 0.4985, 0.6251, 0.3766], ["P", "4e", 0.4015, 0.6734, 0.6241]], "relaxed_in": "r²SCAN+rVV10", "starting_structure": "a guess, made by putting other elements into another crystal's structure, and relaxing or resizing it with learned potentials"}, "ground_state": {"method": "r²SCAN+rVV10", "program": "our DFT code", "energy_above_hull_meV_per_atom": 20, "magnetic_order": "none"}, "notes_on_the_results": {"notes": ["Within 1.5 eV of the Fermi level the density of states, per eV and atom and averaged over about 0.1 eV, is highest (0.77) at −0.95 eV. It stays above half of that from −1.38 to −0.43 eV. Within 1.5 eV of the Fermi level it is lowest (0.030) at +0.10 eV.", "The remaining notes are on the crystal's structure and ground state.", "The crystal lies 20 meV per atom above another structure of this formula, one from the Materials Project in space group P2_13.", "The ground state's bands, in r²SCAN+rVV10, touch or overlap only slightly, and that functional can close a real gap."]}, "run_times": {"this_property": ["Our DFT code, r²SCAN+rVV10 single point with density of states, 2 runs (12 atoms, 180 k-points, 1,089-point k-mesh for the density of states): 43 to 61 s each on 16 vCPUs (AMD EPYC).", "Of these, the runs added for the analysis of the shells (methods run: r²SCAN+rVV10) used 11 vCPU-minutes.", "Of these, the runs added for the analysis of the Fermi level (methods run: r²SCAN+rVV10) used 16 vCPU-minutes.", "A calculation may also rest on runs that weren't added for it."]}}